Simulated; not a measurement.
{"formula": "Rb3V2F7", "space_group": "I4/mmm", "property": "magnetic ordering temperature, exchange couplings and magnons", "method": {"name": "r²SCAN+U (U = 1 eV on V) fit to collinear orders' energies, with a classical Monte Carlo", "program": "The DFT code and UppASD 6.0.2", "known_error": "On oxides and fluorides with a U it was mostly too low, and came within a quarter of the measured ordering temperature for 7 of 9 in our first test but only 1 of 11 in a second, where it gave 0.1 to 2 times the measured one, and it was far too high for a ferromagnetic iodide."}, "notes": ["The couplings are from the energies of collinear orders, with the relaxed crystal held. 13 runs were made, in cells of up to 24 atoms. The k-meshes have 32 to 49 points.", "The Curie–Weiss temperature is much rougher than an ordering temperature, and can have the wrong sign where couplings compete.", "A coupling's neighbours are the number of such pairs that an atom of its first site has, on average.", "With the same couplings, quantum spins S would have mean-field and Curie–Weiss temperatures (S + 1)/S times as large as these classical ones.", "With a U the couplings and magnons may still be too strong. Classical spins order too low, which can hide that in the temperature.", "The remaining notes are on the crystal's structure and ground state.", "In our tests on five chlorides and bromides, the gap in r²SCAN with a U was up to 1.5 eV too narrow. We have tested no fluoride, whose gap may be several eV too narrow.", "r²SCAN+U can choose the wrong magnetic order, or give one to a crystal that really has none."], "caution": "Some of these results are doubtful; see the notes after them.", "values": {"neel_temperature_K": 55, "mean_field_temperature_K": 104, "curie_weiss_temperature_K": -104, "model_keeps_the_order": true, "magnon_bandwidth_meV": 18, "fastest_magnon_speed_km_per_s": 7.2, "mean_spins_with_what_they_induce_μB": {"V": 3.0}, "chief_couplings": [{"pair": "V–V", "distance_Å": 4.18, "neighbours": 4, "spins": "opposed", "J_meV": -5.45}, {"pair": "V–V", "distance_Å": 4.21, "neighbours": 1, "spins": "opposed", "J_meV": -5.0}, {"pair": "V–V", "distance_Å": 5.92, "neighbours": 4, "spins": "parallel", "J_meV": -0.01}, {"pair": "V–V", "distance_Å": 5.94, "neighbours": 4, "spins": "parallel", "J_meV": -0.01}, {"pair": "V–V", "distance_Å": 7.49, "neighbours": 4, "spins": "half opposed", "J_meV": -0.01}]}, "structure": {"cell": {"a": 4.183, "c": 22.191}, "sites": [["Rb", "2a", 0, 0, 0], ["Rb", "4e", 0, 0, 0.1853], ["V", "4e", 0, 0, 0.4051], ["F", "2b", 0, 0, 0.5], ["F", "4e", 0, 0, 0.3115], ["F", "8g", 0, 0.5, 0.0944]], "relaxed_in": "r²SCAN+U (U = 1 eV on V)", "starting_structure": "a calculated one from the Alexandria database"}, "ground_state": {"method": "r²SCAN+U", "program": "dft", "energy_above_hull_meV_per_atom": 0, "magnetic_order": "antiferromagnetic"}, "notes_on_the_results": {"notes": ["They are fitted to E = −Σ J e·e over pairs of unit vectors, so a positive J favours parallel spins. There are 6 couplings, out to 7.5 Å, which take in those of longer bonds. Of the couplings, 1 is too small to tell from none, and taken as none. The fit misses the energies by 0.01 meV per spin, where those energies span 27 meV per spin.", "All of one atom's couplings add up to: V +26.8 meV. In such a sum each counts as positive where it favours this order. In the model, parallel spins lie 27 meV per spin above this order, with the structure held.", "In the model this order is stable against every small turn, so no spiral, canting or other order lies lower.", "In one direction its order has next to no stiffness, since its layers or chains are hardly coupled or since couplings cancel, and a lone layer or chain of such spins never quite orders. So the Monte Carlo's figure is only an estimate: the temperature at which the order spreads across the finite sample that was simulated, or across one of its layers. Whether and where the real crystal orders would depend on its anisotropy and on quantum fluctuations, which are left out.", "The magnons are from linear spin-wave theory without anisotropy. The long waves' speed in the slowest direction couldn't be settled."]}, "run_times": {"this_property": ["r²SCAN+U single point, 9 runs (spin-polarised): from 11 s (12 atoms, 49 k-points) to 39 s (24 atoms, 32 k-points) on 4 vCPUs (Intel Xeon), summing to 3.3 min.", "r²SCAN+U single point, 4 runs (24 atoms, 36 k-points, spin-polarised): 8 to 18 s each on 16 vCPUs (Intel Xeon), summing to 51 s.", "UppASD, classical Heisenberg Monte Carlo temperature scan with the model's ground state and spin waves (4 spins and 34 couplings per cell, supercells of some thousands of spins): 39 s on 16 vCPUs (AMD EPYC).", "Together these used 37 vCPU-minutes."]}}